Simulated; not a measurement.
{"formula": "Cu2CoTe3", "space_group": "C2/m", "property": "electric field gradients and quadrupole couplings", "method": {"name": "r²SCAN", "program": "dft", "known_error": "In our tests on 74 crystals, 83 quadrupole couplings of various elements lay typically 10% from the measured ones, and within 25% four times in five, though small ones can be far off."}, "notes": ["The gradients are for atoms at rest. Vzz is the tensor's principal value of largest size. A coupling is the size of eQVzz/h, for the isotope's tabulated quadrupole moment Q (Stone, IAEA, INDC(NDS)-0833, 2021). A site's number counts its element's sites in the structure's order.", "Spin–orbit coupling is left out, which can move the gradients at and beside Te. In our tests it moved some heavy elements' by next to nothing, and Bi's in Bi₂Se₃ by over half."], "caution": "Some of these results are doubtful; see the notes after them.", "structure": {"cell": {"a": 19.873, "b": 3.936, "c": 6.791, "beta": 95.71}, "sites": [["Cu", "4i", 0.0293, 0, 0.1672], ["Cu", "4i", 0.2871, 0, 0.5689], ["Co", "4i", 0.3348, 0, 0.9442], ["Te", "4i", 0.1018, 0, 0.8693], ["Te", "4i", 0.245, 0, 0.1995], ["Te", "4i", 0.4142, 0, 0.6525]], "relaxed_in": "r²SCAN", "starting_structure": "a calculated one from the Alexandria database"}, "values": {"sites": {"Cu1": {"Vzz_1e21_V_per_m2": -2.16, "asymmetry": 0.05, "Vzz_axis": "at 14° to its shortest bond (to Cu)", "isotope": "63Cu", "quadrupole_coupling_size_MHz": 11.5, "highest_NQR_line_MHz": 5.75}, "Cu2": {"Vzz_1e21_V_per_m2": -2.43, "asymmetry": 0.24, "Vzz_axis": "at 19° to its shortest bond (to Te)", "isotope": "63Cu", "quadrupole_coupling_size_MHz": 12.9, "highest_NQR_line_MHz": 6.52}, "Co": {"Vzz_1e21_V_per_m2": 1.01, "asymmetry": 0.12, "isotope": "59Co", "quadrupole_coupling_size_MHz": 10.3, "highest_NQR_line_MHz": 2.2}, "Te1": {"Vzz_1e21_V_per_m2": -13.9, "asymmetry": 0.03}, "Te2": {"Vzz_1e21_V_per_m2": 5.91, "asymmetry": 0.86}, "Te3": {"Vzz_1e21_V_per_m2": -13.5, "asymmetry": 0.48}}}, "ground_state": {"method": "r²SCAN", "program": "dft", "energy_above_hull_meV_per_atom": 99, "magnetic_order": "none", "kind_of_order_is_decided_in_this_method": false}, "notes_on_the_results": {"notes": ["By Löwdin's projections, Cu1's d orbitals hold 9.75 electrons, and dxy + dx²−y² − (dxz + dyz)/2 − dz² is +0.02, with z along the axis of Vzz; Cu2's d orbitals hold 9.79 electrons, and dxy + dx²−y² − (dxz + dyz)/2 − dz² is +0.01, with z along the axis of Vzz. These counts move charge from anions to cations, so they compare only between sites with like neighbours, and to about 0.03 electron. A positive imbalance makes Vzz more positive, but uneven p orbitals, which aren't counted, often outweigh it.", "At Co, Te1, Te2 and Te3, a coarser mesh of k-points may change the gradient by up to a quarter, or by 0.04 × 10²¹ V/m² where it is small.", "Where the asymmetry is near 1, Vzz's sign and axis say little.", "The remaining notes are on the crystal's structure and ground state.", "The magnetic order is undecided, since the lowest states are too close to rank with confidence."]}, "run_times": {"this_property": ["r²SCAN single point with electric field gradients, 2 runs (12 atoms): 14 s (360 k-points) and 74 s (800 k-points) on 16 vCPUs.", "r²SCAN single point (12 atoms, 360 k-points): 36 s on 16 vCPUs (Intel Xeon).", "Together these used 33 vCPU-minutes."]}}